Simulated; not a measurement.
{"formula": "SrCa2F7", "space_group": "Cm", "property": "magnetic ground state among collinear orders", "method": {"name": "r²SCAN", "program": "dft", "known_error": "On insulators without a U in our tests, it told rightly whether a magnet has a net moment or is an antiferromagnet in 124 of 135, missed measured ordered moments by 0.4 μB on average, and gave an order to 9 of 22 that really have none. Its competing phases and elements may have used any of our builds. Put on one zero, their energies agreed within 0.13 meV per atom in nine of ten, but about one magnetic run in fifty ended in another state."}, "notes": ["The moments are spins alone, and a site's is that within a sphere whose radius is about 0.4 of its atom's shortest bond.", "A label such as F2 counts that element's sites, in the structure's order.", "Where the moments lie on non-metals, the gap in r²SCAN can be far narrower than a hybrid functional's."], "caution": "Some of these results are doubtful; see the notes after them.", "values": {"magnetic_order": "ferromagnetic", "kind_of_order_is_decided_in_this_method": false, "net_moment_μB_per_formula_unit": 1.0, "magnetisation_T": 0.087, "site_moments_μB": {"F2": 0.19, "F4": 0.6, "F6": 0.21}, "list_of_orders": [{"order": "parallel spins", "energy_meV_per_magnetic_atom": 0}, {"order": "spins opposed in none of the F4–F4 pairs at 3.94 Å, none at 6.79 Å and all at 9.90 Å", "energy_meV_per_magnetic_atom": 0.0}, {"order": "spins opposed in half of the F4–F4 pairs at 3.94 Å, all at 6.79 Å and none at 9.90 Å", "energy_meV_per_magnetic_atom": 0.7}, {"order": "spins opposed in half of the F4–F4 pairs at 3.94 Å, all at 6.79 Å and all at 9.90 Å", "energy_meV_per_magnetic_atom": 0.7}, {"order": "spins opposed in all of the F4–F4 pairs at 3.94 Å, none at 6.79 Å and all at 9.90 Å", "energy_meV_per_magnetic_atom": 1.4}]}, "structure": {"cell": {"a": 6.791, "b": 3.982, "c": 9.895, "beta": 93.66}, "sites": [["Sr", "2a", 0, 0, 0], ["Ca", "2a", 0.2844, 0, 0.3531], ["Ca", "2a", 0.639, 0, 0.6674], ["F", "2a", 0.2982, 0, 0.588], ["F", "2a", 0.3477, 0, 0.0906], ["F", "2a", 0.6182, 0, 0.4358], ["F", "2a", 0.6483, 0, 0.1765], ["F", "2a", 0.6585, 0, 0.9021], ["F", "2a", 0.9367, 0, 0.2814], ["F", "2a", 0.9794, 0, 0.7436]], "relaxed_in": "r²SCAN", "starting_structure": "a calculated one from the Alexandria database"}, "ground_state": {"method": "r²SCAN", "program": "dft", "energy_above_hull_meV_per_atom": 63}, "notes_on_the_results": {"notes": ["By their coarse meshes of k-points, the list's energies can be several meV off.", "The magnetic order is undecided, since the lowest states are too close to rank with confidence. One of them has opposed spins and no net moment, and the values are for another.", "This is the lowest state found from nine collinear starts. The list's distances and energies, per magnetic atom, are from rougher runs with fewer k-points, on the structure relaxed from parallel spins. With the full k-points, and relaxed only where that promised a gain, the best other state lies within 0.1 meV per magnetic atom of it. The list leaves out further states, from +0.7 up. The atoms that count as magnetic here are 1/7 of the F."]}}